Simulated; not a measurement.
{"formula": "Ag6TaF12", "space_group": "R-3", "property": "Raman spectrum", "method": {"name": "harmonic modes at Γ, from force constants by displacements in r²SCAN", "program": "The DFT code, with our own scripts for the modes and their symmetries", "known_error": "In our tests on 8 metals, half of 23 measured Raman lines were met within 2.1%, but three were 13 to 15% off."}, "notes": ["Only a few kinds of bond are examined in naming a mode's motion, so it may also stretch others.", "The lines' areas aren't calculated.", "Scattering by magnons is left out.", "The k-points can move a metal's low modes far: in our tests a denser mesh raised one by half in one metal, and made a large imaginary one real in another.", "The values leave out spin–orbit coupling.", "The remaining notes are on the crystal's structure and ground state.", "Without a U, r²SCAN can turn an insulating oxide or halide with moments into a metal.", "r²SCAN can give a metal moments that are too large, or that the real one lacks, and can choose the wrong order."], "caution": "Some of these results are doubtful; see the notes after them.", "structure": {"cell": {"a": 10.246, "c": 9.966}, "sites": [["Ag", "18f", 0.0296, 0.2393, 0.6376], ["Ta", "3a", 0, 0, 0], ["F", "18f", 0.0145, 0.2306, 0.3935], ["F", "18f", 0.0586, 0.1733, 0.8902]], "relaxed_in": "r²SCAN", "starting_structure": "a calculated one from the Alexandria database"}, "values": {"lines_allowed_by_symmetry": 18, "strongest_line_cm-1": null, "strongest_line_percent_of_area": null, "strongest_line_efficiency_1e-9_per_cm_per_sr": null, "total_efficiency_1e-9_per_cm_per_sr": null, "lines": [{"frequency_cm-1": 44, "symmetry": "Ag", "kinetic_energy_and_motion": "Ag 55%, F 45%"}, {"frequency_cm-1": 46, "symmetry": "Eg", "kinetic_energy_and_motion": "Ag 86%"}, {"frequency_cm-1": 49, "symmetry": "Ag", "kinetic_energy_and_motion": "F 61%, Ag 39%; turns TaF₆ groups"}, {"frequency_cm-1": 49, "symmetry": "Eg", "kinetic_energy_and_motion": "Ag 73%, F 27%"}, {"frequency_cm-1": 66, "symmetry": "Ag", "kinetic_energy_and_motion": "Ag 92%"}, {"frequency_cm-1": 71, "symmetry": "Eg", "kinetic_energy_and_motion": "F 84%, Ag 16%; turns TaF₆ groups"}, {"frequency_cm-1": 89, "symmetry": "Ag", "kinetic_energy_and_motion": "Ag 92%"}, {"frequency_cm-1": 130, "symmetry": "Eg", "kinetic_energy_and_motion": "Ag 74%, F 26%"}, {"frequency_cm-1": 142, "symmetry": "Ag", "kinetic_energy_and_motion": "F 95%; stretches Ag–F"}, {"frequency_cm-1": 149, "symmetry": "Eg", "kinetic_energy_and_motion": "F 75%, Ag 25%; stretches Ag–F"}, {"frequency_cm-1": 203, "symmetry": "Eg", "kinetic_energy_and_motion": "F 88%; stretches Ag–F"}, {"frequency_cm-1": 229, "symmetry": "Ag", "kinetic_energy_and_motion": "F 98%; stretches Ag–F"}, {"frequency_cm-1": 261, "symmetry": "Eg", "kinetic_energy_and_motion": "F 100%; bends TaF₆ groups"}, {"frequency_cm-1": 266, "symmetry": "Ag", "kinetic_energy_and_motion": "F 100%; bends TaF₆ groups"}, {"frequency_cm-1": 293, "symmetry": "Eg", "kinetic_energy_and_motion": "F 86%; stretches Ag–F"}, {"frequency_cm-1": 366, "symmetry": "Ag", "kinetic_energy_and_motion": "F 85%; stretches Ag–F"}, {"frequency_cm-1": 575, "symmetry": "Eg", "kinetic_energy_and_motion": "F 100%; stretches Ta–F antisymmetrically"}, {"frequency_cm-1": 678, "symmetry": "Ag", "kinetic_energy_and_motion": "F 100%; stretches Ta–F symmetrically"}], "optical_modes_by_where_symmetry_allows_them": {"Raman": "9Ag + 9Eg", "infrared": "9Au + 9Eu"}}, "ground_state": {"method": "r²SCAN", "program": "dft", "energy_above_hull_meV_per_atom": 52, "magnetic_order": "ferromagnetic", "kind_of_order_is_decided_in_this_method": false}, "notes_on_the_results": {"notes": ["In r²SCAN the crystal has no gap, so any laser would be in resonance.", "A separate calculation of its harmonic spectrum, by frozen waves, found no imaginary mode at its own wavevectors.", "The remaining notes are on the crystal's structure and ground state.", "The magnetic order is undecided, since a rougher run with opposed spins, which are slight within the atomic spheres, ended near or below parallel spins and wasn't followed up.", "The ground state's Fermi level lies about 0.2 eV below a gap of about 1.5 eV, with 1 hole between them for every 19 atoms."]}, "run_times": {"this_property": ["r²SCAN finite-difference Γ-point phonons with their ground state (19 atoms, 320 k-points, spin-polarised): 42 min on 16 vCPUs (Intel Xeon)."]}}